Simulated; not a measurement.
{"film": "amorphous SiBCN with 8% H", "gas": "HBr", "bond": "B–C", "reaction": "B–C + HBr → B–Br + H–C", "method": "Plane-wave PAW DFT in VASP 6.6.1, at Γ, in fixed periodic cells with one molecule and no spin. The learned potential PET-MAD, with D3(BJ), proposed paths from each bond's roomiest sides, chose the bonds that DFT repeats, and chose the optimiser's steps. r²SCAN+rVV10 converged every minimum and saddle on its own forces at 400 eV, and relaxed down both sides of each saddle. Vibrations, and the energies that an outcome or a doubt quotes, are also at those settings. The other energies are single points at those structures, at 600 eV and with harder PAW datasets for most non-metals, in r²SCAN+rVV10, r²SCAN, rev-vdW-DF2 and PBE0-D3(BJ), of which the last three may prefer other structures. The top and the products were also tried as a triplet and with opposed spins, in r²SCAN+rVV10.", "cells": "The film is modelled by 5 periodic cells, with no surface, which were chosen from 12 for a low energy and a wide gap. Each was built from chosen groups, with no dangling bond, by Wooten, Winer and Weaire's bond switching on our own rough springs, at a chosen 2.3 g/cm³, so its chemistry is assumed, and a deposited film has more defects. The learned potential PET-MAD-S 1.6 then relaxed each, with or without a brief anneal, and kept whichever of 20 or more local disturbances lowered it, and r²SCAN+rVV10 relaxed it to zero stress. Relaxing them broke a few bonds in four of the five, so their gaps and their easiest reactions may be those of defects. This record uses 3 of them, with their atoms relaxed again in VASP.", "atoms_in_a_cell": {"Si": 28, "B": 24, "N": 54, "C": 8, "H": 10}, "check_against_measurements": "These reactions missed our check against the literature, which is thin, and covers only H₂O and H₂ at Si–O, Ge–O, Si–Si and Si–N. With zero-point energies, r²SCAN+rVV10's lowest energies of reaction were 0.5 to 1.6 eV under four measured enthalpies, in silica, a sodium silicate and amorphous silicon, with one sign right. That mean error of 1.1 eV, or 530% of their size, misses both our first mark of 35% and the looser 0.3 eV that replaced it. Looking afterwards, we found each measured value between our lowest and typical ones, so these quickly made cells' most strained bonds are probably weaker than those that such measurements see. Only two of three measured orders were right, as H₂ came out harder to free from silicon than from its nitride. Two barriers met their mark of 25% on average, which says little: H₂'s release from silicon was 36% too high, and SiO₂'s typical barrier for H₂O matched a value that a model only extrapolates from the growth of cracks.", "known_errors": "In 14 such reactions of small molecules, all four functionals put the top too low against CCSD(T), by 0.16 to 0.23 eV on average (12 to 18%). So their agreement doesn't bound the error, and a rate may be 10³ to 10⁴ times too high at 25 °C, though tunnelling would raise the true one. Their energies of reaction were 0.03 to 0.05 eV off (4 to 8%). At 26 bonds in films, none of them a sulphide or selenide, our second DFT code agreed in r²SCAN+rVV10 to about 0.01 eV (1 to 2%). So did a 2×2×2 mesh, but for In₂O₃ and silicon's Si–Si, where it was 0.05 to 0.08 eV higher (3 to 13%). The search can miss the molecule's lowest pose near a bond, which leaves a barrier too low. The rest is by the learned potential. In a cell twice as wide, tops moved by 0.05 eV on average (3%) and products by 0.08 eV (13%), mostly down. The choice of random bonds leaves a typical value unsure by about 0.2 eV (11% of a top, and 27% of an energy of reaction), and a lowest value depends on these cells' few most strained bonds. In eight cases of silicon's compounds with no metal, a search with twice the effort moved no lowest or median top or energy of reaction by over 0.07 eV (7% of their mean size).", "definitions": "The molecule H–Y splits across one of the film's bonds M–X, to give M–Y and X–H. Here M is B, X is C, and Y is the molecule's Br. Energies over the free gas include the strain of making room in a cell of fixed volume, which a surface would spare, and which can outweigh the bonds' own energies in a dense film or for a large molecule. The molecule reacts alone, inside the film. A second molecule, a surface, a charge or a radical can lower the barrier greatly. Other reactions, as where H goes to an atom that isn't bonded to M, weren't searched, and may be easier or end lower. These products too may lie lower once they have moved further apart. The top is the path's highest saddle, and the barrier counts from the lowest minimum found before it, which is usually the intact molecule near the bond or bound to M. Its way through the film to that minimum isn't included, and may be the slower step. The potential also proposed other forms of the molecule and of the products near the path's two ends, and the ways between those and the path weren't followed. The energy of reaction is that of the products' lowest form found. Where the film relaxed lower once the gas was taken away, energies count from that. Rates are for one bond, by harmonic transition-state theory, with no tunnelling or back reaction. Only the molecule, M, X and X's own H vibrate, none more softly than 60 cm⁻¹. A prefactor goes with the barrier as given, and so holds the zero-point term. The rate at 1 bar is the rate once there times the chance that a molecule is there, in equilibrium with an ideal gas, and free energies have each gas at 1 bar. The film needn't last at these temperatures.", "search": "The cells have 42 such bonds. The potential searched 24 at random, and 17 more whose tops or products were their cell's lowest in a quicker look at the rest. At the random ones it found no path at 7, other bonds reacting too or instead at 7, products that didn't last at 6, the molecule splitting at another bond first at 2 and a saddle at 2. Those counts aren't DFT's.", "summary_eV": {"the lowest top over the free gas": {"r²SCAN+rVV10": 1.38, "r²SCAN": 1.76, "rev-vdW-DF2": 1.38, "PBE0-D3(BJ)": 1.26, "note": "Of the 6 bonds studied, the molecule splits at another bond first at 4."}, "the barrier at the bond with the lowest top": {"r²SCAN+rVV10": 2.14, "r²SCAN": 2.16, "rev-vdW-DF2": 2.15, "PBE0-D3(BJ)": 2.03, "note": "Of the 6 bonds studied, the molecule splits at another bond first at 4."}, "the lowest energy of reaction": {"r²SCAN+rVV10": -1.42, "r²SCAN": -1.07, "rev-vdW-DF2": -1.22, "PBE0-D3(BJ)": -1.64}, "a typical top over the free gas": {"note": "Of the 3 typical bonds studied, the molecule splits at another bond first at 2."}, "a typical barrier": {"note": "Of the 3 typical bonds studied, the molecule splits at another bond first at 2."}, "a typical energy of reaction": {"r²SCAN+rVV10": 0.54, "r²SCAN": 0.92, "rev-vdW-DF2": 0.66, "PBE0-D3(BJ)": 0.34, "note": "It's over 3 bonds. The potential found a path of this reaction's own at only 2 of 24 random bonds."}}, "methods_agree_on": {"the sign of the lowest energy of reaction": true, "the sign of a typical energy of reaction": true, "the order of the bonds' tops": true, "the order of their energies of reaction": false}, "bonds": [{"cell": 1, "atoms_M_and_X": [36, 98], "chosen_for": "being typical", "outcome": "By the potential, the molecule splits at another bond first, so only these products are given, as DFT relaxed them from the potential's.", "over_the_free_gas_and_the_bare_film_eV": {"products": {"r²SCAN+rVV10": -0.86, "r²SCAN": -0.5, "rev-vdW-DF2": -0.67, "PBE0-D3(BJ)": -0.94}}, "r²SCAN+rVV10": {"zero-point_energies_to_add_eV": {"products": 0.15}, "bare_film": {"M's_neighbours_Å": "N 1.46, N 1.46, C 1.65", "X's_neighbours_Å": "B 1.62, B 1.65, B 1.65, Si 1.84", "angles_at_X_from_M_degrees": [103, 113, 117], "distances_Å": {"M–X": 1.65}, "Bader_charges": {"M": 2.12, "X": -2.61}, "gap_at_Γ_eV": {"r²SCAN+rVV10": 2.67, "PBE0-D3(BJ)": 4.09}}, "products": {"distances_Å": {"M–X": 2.89, "M–Y": 1.98, "Y–H": 2.8, "X–H": 1.09}, "Bader_charges": {"M": 2.1, "X": -2.01, "Y": -0.62, "H": -0.07}, "Y's_neighbours_Å": "B 1.98", "gap_at_Γ_eV": {"r²SCAN+rVV10": 2.68, "PBE0-D3(BJ)": 4.11}}, "atoms_about_M_in_the_products_Å": "B(M) 0.00 0.00 0.00; N -0.59 1.28 0.28; N -0.41 -1.24 0.66; H(H) -1.18 -0.22 -1.34; Br(Y) 1.61 0.03 -1.15; Si -1.31 1.34 1.85; Si -0.18 -1.13 2.38; N -0.06 0.58 2.70; Si -1.62 2.20 -0.70; Si -1.12 -2.65 -0.17; C(X) -1.90 -0.44 -2.13; N -0.57 -2.46 -1.81; N -0.98 2.33 -2.26; N -3.12 1.21 -0.60; B -1.13 -1.64 -2.81; B -3.25 0.11 -1.55; Si -1.76 1.07 -3.13; H 2.56 1.74 -3.02; N -0.74 -1.74 -4.24; N -0.88 0.85 -4.54; N -3.35 1.64 -3.29; N -4.53 -0.24 -2.25", "rates": {"25 °C": {"free_energy_of_reaction_eV": -0.26}, "400 °C": {"free_energy_of_reaction_eV": 0.33}, "900 °C": {"free_energy_of_reaction_eV": 1.1}}}}, {"cell": 1, "atoms_M_and_X": [44, 102], "chosen_for": "a low top", "outcome": "By DFT, the molecule splits at another bond first, so only these products are given, as DFT relaxed them from the potential's.", "over_the_free_gas_and_the_bare_film_eV": {"products": {"r²SCAN+rVV10": 0.99, "r²SCAN": 1.39, "rev-vdW-DF2": 1.03, "PBE0-D3(BJ)": 0.63}}, "r²SCAN+rVV10": {"zero-point_energies_to_add_eV": {"products": 0.16}, "bare_film": {"M's_neighbours_Å": "N 1.44, N 1.48, C 1.63", "X's_neighbours_Å": "B 1.57, B 1.61, B 1.63, Si 1.82", "angles_at_X_from_M_degrees": [99, 117, 120], "distances_Å": {"M–X": 1.63}, "Bader_charges": {"M": 2.16, "X": -2.66}, "gap_at_Γ_eV": {"r²SCAN+rVV10": 2.67, "PBE0-D3(BJ)": 4.09}}, "products": {"distances_Å": {"M–X": 2.87, "M–Y": 1.97, "Y–H": 2.84, "X–H": 1.1}, "Bader_charges": {"M": 2.13, "X": -2.04, "Y": -0.62, "H": -0.02}, "Y's_neighbours_Å": "B 1.97", "gap_at_Γ_eV": {"r²SCAN+rVV10": 2.87, "PBE0-D3(BJ)": 4.46}}, "atoms_about_M_in_the_products_Å": "B(M) 0.00 0.00 0.00; N -1.38 0.08 -0.31; N 0.80 -1.18 0.06; Br(Y) 1.31 1.40 0.44; H(H) -0.72 -0.02 1.84; H -1.70 -0.85 -0.62; Si 1.60 -1.32 -1.49; B -2.40 0.77 0.45; B 0.51 -2.42 0.77; C(X) -1.13 0.72 2.54; N 1.82 0.16 -2.32; B -1.31 2.12 1.79; N -2.24 2.21 0.64; N -0.51 3.21 -0.78; N -3.38 -0.06 1.22; B -0.06 0.41 3.62; H 2.61 2.51 -1.19; N -0.44 3.20 2.18; N 1.09 1.28 3.52; Si -2.71 0.04 2.94; Si -0.07 4.02 0.71; N -2.41 -1.62 3.49; B 3.87 1.85 1.67; N -0.03 -0.63 4.64; Si 0.28 2.86 3.71; N -3.16 1.22 4.15", "rates": {"25 °C": {"free_energy_of_reaction_eV": 1.63}, "400 °C": {"free_energy_of_reaction_eV": 2.27}, "900 °C": {"free_energy_of_reaction_eV": 3.1}}}}, {"cell": 1, "atoms_M_and_X": [51, 103], "chosen_for": "being typical", "outcome": "By the potential, the molecule splits at another bond first, so only these products are given, as DFT relaxed them from the potential's.", "over_the_free_gas_and_the_bare_film_eV": {"products": {"r²SCAN+rVV10": 0.83, "r²SCAN": 1.2, "rev-vdW-DF2": 0.86, "PBE0-D3(BJ)": 0.68}}, "r²SCAN+rVV10": {"zero-point_energies_to_add_eV": {"products": 0.16}, "bare_film": {"M's_neighbours_Å": "N 1.43, N 1.44, C 1.55", "X's_neighbours_Å": "B 1.55, B 1.59, Si 1.82, Si 1.90", "angles_at_X_from_M_degrees": [99, 111, 118], "distances_Å": {"M–X": 1.55}, "Bader_charges": {"M": 2.18, "X": -2.74}, "gap_at_Γ_eV": {"r²SCAN+rVV10": 2.67, "PBE0-D3(BJ)": 4.09}}, "products": {"distances_Å": {"M–X": 2.62, "M–Y": 1.94, "Y–H": 2.96, "X–H": 1.06}, "Bader_charges": {"M": 2.12, "X": -2.12, "Y": -0.62, "H": 0.0}, "Y's_neighbours_Å": "B 1.94", "gap_at_Γ_eV": {"r²SCAN+rVV10": 2.84, "PBE0-D3(BJ)": 4.33}}, "atoms_about_M_in_the_products_Å": "B(M) 0.00 0.00 0.00; N -0.38 -1.07 0.85; N -0.31 -0.04 -1.41; H(H) -1.66 0.24 0.10; Br(Y) 0.92 1.56 0.71; B -0.09 -1.33 -2.07; C(X) -2.43 0.89 0.45; Si -1.21 -2.35 0.03; Si -0.82 1.33 -2.36; Si -1.20 -1.16 2.35; H 2.51 -0.34 1.49; N -0.34 -2.59 -1.39; B -2.39 1.15 1.99; Si -2.18 2.50 -0.35; N -1.57 0.43 2.95; N -2.83 -1.84 -0.25; Si -3.72 -0.32 -0.01; H 0.19 4.22 0.91; N -2.25 3.68 0.83; N -4.37 -0.08 -1.58; N -3.51 1.93 2.50; N -3.68 3.10 -0.93; N -4.98 -0.26 1.24", "rates": {"25 °C": {"free_energy_of_reaction_eV": 1.45}, "400 °C": {"free_energy_of_reaction_eV": 2.06}, "900 °C": {"free_energy_of_reaction_eV": 2.85}}}}, {"cell": 3, "atoms_M_and_X": [31, 99], "chosen_for": "being typical", "outcome": "The path has one saddle. The barrier counts from another minimum of the molecule's, which lies 0.84 eV under the path's start.", "over_the_free_gas_and_the_bare_film_eV": {"before the top": {"r²SCAN+rVV10": 2.2, "r²SCAN": 2.62, "rev-vdW-DF2": 2.09, "PBE0-D3(BJ)": 1.8}, "top": {"r²SCAN+rVV10": 3.6, "r²SCAN": 4.02, "rev-vdW-DF2": 3.49, "PBE0-D3(BJ)": 3.27}, "products": {"r²SCAN+rVV10": 1.67, "r²SCAN": 2.05, "rev-vdW-DF2": 1.8, "PBE0-D3(BJ)": 1.28}}, "barrier_eV": {"r²SCAN+rVV10": 1.41, "r²SCAN": 1.4, "rev-vdW-DF2": 1.39, "PBE0-D3(BJ)": 1.47}, "r²SCAN+rVV10": {"zero-point_energies_to_add_eV": {"before the top": 0.08, "top": -0.01, "products": 0.18}, "top's_imaginary_wavenumber_with_the_rest_of_the_film_held_per_cm": 829, "bare_film": {"M's_neighbours_Å": "N 1.44, N 1.47, C 1.57", "X's_neighbours_Å": "B 1.57, B 1.57, Si 1.83, Si 1.91", "angles_at_X_from_M_degrees": [108, 113, 114], "distances_Å": {"M–X": 1.57}, "Bader_charges": {"M": 2.14, "X": -2.72}, "gap_at_Γ_eV": {"r²SCAN+rVV10": 2.25, "PBE0-D3(BJ)": 3.82}}, "before the top": {"distances_Å": {"M–X": 1.61, "M–Y": 2.16, "Y–H": 1.48, "X–H": 3.85}, "Bader_charges": {"M": 2.07, "X": -2.71, "Y": -0.12, "H": 0.15}, "Y's_neighbours_Å": "H 1.48, B 2.16", "gap_at_Γ_eV": {"r²SCAN+rVV10": 2.79, "PBE0-D3(BJ)": 4.37}}, "top": {"distances_Å": {"M–X": 1.76, "M–Y": 2.17, "Y–H": 1.74, "X–H": 1.44}, "Bader_charges": {"M": 2.07, "X": -2.43, "Y": -0.27, "H": 0.03}, "other_bonds_changed": {"made": {"B(M)–H(H)": 1}}, "gap_at_Γ_eV": {"r²SCAN+rVV10": 2.65, "PBE0-D3(BJ)": 4.24}}, "products": {"distances_Å": {"M–X": 2.82, "M–Y": 1.89, "Y–H": 2.6, "X–H": 1.07}, "Bader_charges": {"M": 2.12, "X": -2.09, "Y": -0.6, "H": -0.03}, "Y's_neighbours_Å": "B 1.89", "gap_at_Γ_eV": {"r²SCAN+rVV10": 2.71, "PBE0-D3(BJ)": 4.32}}, "atoms_about_M_at_the_top_Å": "B(M) 0.00 0.00 0.00; H(H) -1.29 -0.26 0.34; N 0.55 0.49 -1.24; N 0.86 -0.83 0.88; C(X) -1.12 1.09 0.81; B 1.54 0.30 1.49; Br(Y) -1.20 -1.68 -0.67; Si 1.83 1.58 -0.70; B -0.19 0.99 -2.40; B -0.63 1.40 2.28; Si 1.48 -2.35 0.29; N 0.75 1.03 2.52; N 2.68 0.81 0.67; Si -0.73 2.94 0.33; N 0.79 2.94 -0.49; Si -2.94 0.59 0.75; N -3.65 -0.67 -0.18; H -2.20 -1.28 -2.79; N -3.22 -0.09 2.33; N -1.47 2.36 3.14; N -2.12 3.65 -0.39; B 0.42 -3.99 -1.44; N -3.87 1.85 0.10; N -0.98 -3.80 -1.86; B -2.06 -4.22 -0.99", "rates": {"25 °C": {"log10_prefactor_per_s": 14.4, "log10_rate_once_there_per_s": -9.5, "log10_rate_at_1_bar_per_s": -56.0, "its_range_over_the_methods": [-63.0, -50.4], "free_energy_of_reaction_eV": 2.32}, "400 °C": {"log10_prefactor_per_s": 13.9, "log10_rate_once_there_per_s": 3.3, "log10_rate_at_1_bar_per_s": -22.0, "its_range_over_the_methods": [-25.1, -19.5], "free_energy_of_reaction_eV": 2.96}, "900 °C": {"log10_prefactor_per_s": 13.8, "log10_rate_once_there_per_s": 7.7, "log10_rate_at_1_bar_per_s": -10.3, "its_range_over_the_methods": [-12.1, -8.9], "free_energy_of_reaction_eV": 3.79}}}}, {"cell": 3, "atoms_M_and_X": [42, 101], "chosen_for": "a low top", "outcome": "By DFT, the molecule splits at another bond first, so only these products are given, as DFT relaxed them from the potential's.", "over_the_free_gas_and_the_bare_film_eV": {"products": {"r²SCAN+rVV10": -0.97, "r²SCAN": -0.61, "rev-vdW-DF2": -0.7, "PBE0-D3(BJ)": -1.18}}, "r²SCAN+rVV10": {"zero-point_energies_to_add_eV": {"products": 0.15}, "bare_film": {"M's_neighbours_Å": "N 1.46, C 1.64, C 1.72", "X's_neighbours_Å": "B 1.54, B 1.60, B 1.61, B 1.72", "angles_at_X_from_M_degrees": [87, 109, 119], "distances_Å": {"M–X": 1.72}, "Bader_charges": {"M": 1.93, "X": -2.48}, "gap_at_Γ_eV": {"r²SCAN+rVV10": 2.25, "PBE0-D3(BJ)": 3.82}}, "products": {"distances_Å": {"M–X": 2.9, "M–Y": 2.01, "Y–H": 2.62, "X–H": 1.11}, "Bader_charges": {"M": 1.96, "X": -1.99, "Y": -0.56, "H": 0.02}, "Y's_neighbours_Å": "B 2.01", "gap_at_Γ_eV": {"r²SCAN+rVV10": 2.13, "PBE0-D3(BJ)": 3.7}}, "atoms_about_M_in_the_products_Å": "B(M) 0.00 0.00 0.00; N -1.30 0.28 -0.52; C 0.49 -1.50 0.05; H(H) 0.69 0.99 -1.59; Br(Y) 0.52 1.70 0.92; Si -2.38 0.09 0.74; B -0.31 -2.24 -1.18; Si -0.13 -1.94 1.80; N -1.45 -0.73 2.10; Si -1.77 -0.08 -2.11; N -0.74 -1.45 -2.33; C(X) 1.23 0.72 -2.53; B 1.88 -0.67 -2.22; N 2.89 -0.76 -1.17; N -1.24 1.12 -3.20; N 2.92 1.92 -0.98; B 0.08 0.58 -3.59; B 2.49 1.10 2.45; B 2.24 1.90 -2.22; B 0.22 -1.48 -3.37; H -0.87 3.50 -1.38; C 1.65 -2.06 -3.06; H 0.07 4.17 1.02; N 0.11 -0.52 -4.51; N 2.49 2.97 -3.16", "rates": {"25 °C": {"free_energy_of_reaction_eV": -0.35}, "400 °C": {"free_energy_of_reaction_eV": 0.28}, "900 °C": {"free_energy_of_reaction_eV": 1.08}}}}, {"cell": 3, "atoms_M_and_X": [52, 101], "chosen_for": "a low top and low products", "outcome": "The path has one saddle. The barrier counts from another minimum of the molecule's, which lies 0.07 eV under the path's start.", "over_the_free_gas_and_the_bare_film_eV": {"before the top": {"r²SCAN+rVV10": -0.76, "r²SCAN": -0.4, "rev-vdW-DF2": -0.77, "PBE0-D3(BJ)": -0.77}, "top": {"r²SCAN+rVV10": 1.38, "r²SCAN": 1.76, "rev-vdW-DF2": 1.38, "PBE0-D3(BJ)": 1.26}, "products": {"r²SCAN+rVV10": -1.42, "r²SCAN": -1.07, "rev-vdW-DF2": -1.22, "PBE0-D3(BJ)": -1.64}}, "barrier_eV": {"r²SCAN+rVV10": 2.14, "r²SCAN": 2.16, "rev-vdW-DF2": 2.15, "PBE0-D3(BJ)": 2.03}, "r²SCAN+rVV10": {"zero-point_energies_to_add_eV": {"before the top": 0.04, "top": -0.04, "products": 0.18}, "top's_imaginary_wavenumber_with_the_rest_of_the_film_held_per_cm": 1011, "bare_film": {"M's_neighbours_Å": "N 1.44, N 1.45, C 1.61", "X's_neighbours_Å": "B 1.54, B 1.60, B 1.61, B 1.72", "angles_at_X_from_M_degrees": [109, 111, 118], "distances_Å": {"M–X": 1.61}, "Bader_charges": {"M": 2.16, "X": -2.48}, "gap_at_Γ_eV": {"r²SCAN+rVV10": 2.25, "PBE0-D3(BJ)": 3.82}}, "before the top": {"distances_Å": {"M–X": 1.61, "M–Y": 4.92, "Y–H": 1.53, "X–H": 6.5}, "Bader_charges": {"M": 2.15, "X": -2.47, "Y": -0.38, "H": 0.28}, "Y's_neighbours_Å": "H 1.53", "gap_at_Γ_eV": {"r²SCAN+rVV10": 2.25, "PBE0-D3(BJ)": 3.82}}, "top": {"distances_Å": {"M–X": 1.84, "M–Y": 2.46, "Y–H": 1.79, "X–H": 1.71}, "Bader_charges": {"M": 1.96, "X": -2.03, "Y": -0.32, "H": 0.13}, "gap_at_Γ_eV": {"r²SCAN+rVV10": 2.27, "PBE0-D3(BJ)": 3.85}}, "products": {"distances_Å": {"M–X": 2.98, "M–Y": 2.03, "Y–H": 3.19, "X–H": 1.08}, "Bader_charges": {"M": 2.12, "X": -1.93, "Y": -0.61, "H": 0.01}, "Y's_neighbours_Å": "B 2.03", "gap_at_Γ_eV": {"r²SCAN+rVV10": 2.33, "PBE0-D3(BJ)": 3.89}}, "atoms_about_M_at_the_top_Å": "B(M) 0.00 0.00 0.00; N 0.18 -1.18 -0.78; H(H) 0.96 1.07 0.07; N -1.32 0.42 0.41; C(X) 1.17 0.04 1.42; B 0.25 -2.14 0.32; B -2.02 1.28 -0.52; Br(Y) 0.48 1.97 -1.40; Si -1.77 -0.70 1.56; N -0.74 -2.10 1.37; B 1.95 -1.32 1.44; B 0.48 -2.06 -1.85; B 0.27 -0.65 2.84; N -2.26 0.71 -1.83; B 2.23 1.21 1.72; H 2.51 0.27 -1.99; C 1.67 -2.73 0.61; N -1.07 -0.16 3.08; N 2.62 2.21 0.68; H 1.32 0.14 -3.43; N 2.98 -1.42 2.46; Si 3.70 1.90 -0.65; N 2.94 1.30 2.93; H 0.60 4.34 0.43", "rates": {"25 °C": {"log10_prefactor_per_s": 13.3, "log10_rate_once_there_per_s": -22.9, "log10_rate_at_1_bar_per_s": -22.9, "its_range_over_the_methods": [-24.1, -21.0], "free_energy_of_reaction_eV": -0.78}, "400 °C": {"log10_prefactor_per_s": 12.9, "log10_rate_once_there_per_s": -3.1, "log10_rate_at_1_bar_per_s": -4.8, "its_range_over_the_methods": [-7.6, -3.9], "free_energy_of_reaction_eV": -0.17}, "900 °C": {"log10_prefactor_per_s": 12.8, "log10_rate_once_there_per_s": 3.6, "log10_rate_at_1_bar_per_s": -0.2, "its_range_over_the_methods": [-1.9, 0.3], "free_energy_of_reaction_eV": 0.63}}}}], "run_times": ["r²SCAN+rVV10 relaxation of the film alone, in VASP, 3 runs (124 atoms): 231 to 258 s each on 16 vCPUs (AMD EPYC, Intel Xeon).", "a search for the reaction's paths with the learned potential PET-MAD and D3(BJ), 3 runs (126 atoms): 9,349 to 12,729 s each on 8 vCPUs (AMD EPYC).", "r²SCAN+rVV10 search for the saddle and its two sides, in VASP, with the learned potential PET-MAD choosing the steps, 4 runs (126 atoms): 1,152 to 6,353 s each on 16 vCPUs (AMD EPYC).", "r²SCAN+rVV10 relaxation of the products, in VASP, with the learned potential PET-MAD choosing the steps, 6 runs (126 atoms): 183 to 364 s each on 16 vCPUs (AMD EPYC, Intel Xeon).", "single points in r²SCAN+rVV10, then rev-vdW-DF2, then r²SCAN, then PBE0-D3(BJ), in VASP, 13 runs (2 to 126 atoms): 338 to 1,305 s each on 16 vCPUs (AMD EPYC, Intel Xeon).", "r²SCAN+rVV10 vibrations of the reacting atoms, by finite differences, in VASP, 16 runs (124 to 126 atoms): 531 to 2,124 s each on 16 vCPUs (AMD EPYC, Intel Xeon).", "r²SCAN+rVV10 single points with no spin, opposed spins and as a triplet, in VASP, 8 runs (126 atoms): 362 to 1,112 s each on 16 vCPUs (AMD EPYC, Intel Xeon).", "r²SCAN+rVV10 relaxation of the film once the gas is taken out, in VASP, with the learned potential PET-MAD choosing the steps, 6 runs (124 atoms): 210 to 1,260 s each on 16 vCPUs (AMD EPYC).", "r²SCAN+rVV10 relaxation and vibrations of the free gas, in VASP (2 atoms): 370 s on 16 vCPUs (AMD EPYC)."]}